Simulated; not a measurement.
{"series": "Ions by the loss of I from CH₃₋ₙIₙ, in the gas", "what_changes": "the number of H ligands that I replaces, n", "about": "These values are gathered from the members' own records, and the series may have further members that aren't given here. A pair of members is compared in the methods that have both. The methods disagree on it if two put it in opposite orders, each by more than any stated margin, and it's otherwise too close to tell if one is within that margin. Signs are counted likewise. A percentage is null where the mean size is within the margin. Agreement between methods doesn't show that they're right.", "quantities": [{"quantity": "the threshold at 0 K of dissociative attachment, with the electron on what is lost, in eV", "methods_and_checks": ["A threshold is the least energy that an electron has to bring for the parts at rest, with no barrier or resonance calculated, and a negative one means that the step gives out energy. Single points in PySCF, in a triple-zeta basis with diffuse functions (quadruple zeta for CCSD(T)), on ωB97X-D3(BJ) structures, with a shared spin–orbit shift and, unless the value is vertical, zero-point energy. A member may never have been made. Each ion has the lowest form that any start reached. Other isomers weren't searched for, and may lie lower. Thresholds of attachment aren't checked against measurements."], "members": [{"member": "e⁻ + CH2I → CH2 + I⁻", "ωB97M-V": -0.19, "PBE0-D3(BJ)": -0.11, "r²SCAN-D4": -0.23, "B2GP-PLYP-D3(BJ)": -0.18, "CCSD(T)": -0.2}, {"member": "e⁻ + CHI2 → CHI + I⁻", "note": "The methods disagree on the spin of CHI: the triplet is lower in PBE0-D3(BJ) and r²SCAN-D4, by up to 0.25 eV. The relaxed CHI is taken as the singlet in every method. In the reference determinant of CCSD(T), CHI is a mixture of spins (⟨S²⟩ is 0.48, against 0.00 for a pure singlet), which makes CCSD(T) less sure.", "ωB97M-V": -0.52, "PBE0-D3(BJ)": -0.22, "r²SCAN-D4": -0.26, "B2GP-PLYP-D3(BJ)": -0.36, "CCSD(T)": -0.51}, {"member": "e⁻ + CI3 → CI2 + I⁻", "ωB97M-V": -1.05, "PBE0-D3(BJ)": -0.88, "r²SCAN-D4": -1.05, "B2GP-PLYP-D3(BJ)": -0.92, "CCSD(T)": -1.13}], "agreement": {"margin": 0.05, "all methods": {"on_each_member's_sign": {"agree": 3, "disagree": 0}, "on_each_pair's_order": {"agree": 2, "disagree": 0, "too_close_to_tell": 1}}, "PBE0-D3(BJ) against ωB97M-V": {"on_each_member's_sign": {"agree": 3, "disagree": 0}, "on_each_pair's_order": {"agree": 3, "disagree": 0}, "mean_difference": 0.183, "mean_absolute_difference_as_percent_of_the_mean_size": 31.3, "mean_absolute_difference_in_changes_between_members_as_percent_of_their_mean_size": 25.6}, "r²SCAN-D4 against ωB97M-V": {"on_each_member's_sign": {"agree": 3, "disagree": 0}, "on_each_pair's_order": {"agree": 2, "disagree": 0, "too_close_to_tell": 1}, "mean_difference": 0.0733, "mean_absolute_difference_as_percent_of_the_mean_size": 17.0, "mean_absolute_difference_in_changes_between_members_as_percent_of_their_mean_size": 34.9}, "B2GP-PLYP-D3(BJ) against ωB97M-V": {"on_each_member's_sign": {"agree": 3, "disagree": 0}, "on_each_pair's_order": {"agree": 3, "disagree": 0}, "mean_difference": 0.1, "mean_absolute_difference_as_percent_of_the_mean_size": 17.0, "mean_absolute_difference_in_changes_between_members_as_percent_of_their_mean_size": 17.4}, "CCSD(T) against ωB97M-V": {"on_each_member's_sign": {"agree": 3, "disagree": 0}, "on_each_pair's_order": {"agree": 3, "disagree": 0}, "mean_difference": -0.0267, "mean_absolute_difference_as_percent_of_the_mean_size": 5.7, "mean_absolute_difference_in_changes_between_members_as_percent_of_their_mean_size": 10.5}}}, {"quantity": "the threshold at 0 K of dissociative ionisation, in eV", "methods_and_checks": ["A threshold is the least energy that an electron has to bring for the parts at rest, with no barrier or resonance calculated, and a negative one means that the step gives out energy. Single points in PySCF, in a triple-zeta basis with diffuse functions (quadruple zeta for CCSD(T)), on ωB97X-D3(BJ) structures, with a shared spin–orbit shift and, unless the value is vertical, zero-point energy. A member may never have been made. Each ion has the lowest form that any start reached. Other isomers weren't searched for, and may lie lower. The check that follows covers only the members that are marked as within it. On 16 measured thresholds of dissociative ionisation (of halomethanes, three hydrides and three carbonyls), ωB97M-V is off by a mean of 0.25 eV (2.1%), which passes the limit of 3% that was set beforehand, as do its trends."], "members": [{"member": "e⁻ + CH2I → CH2⁺ + I + 2 e⁻", "ωB97M-V": 13.01, "PBE0-D3(BJ)": 13.34, "r²SCAN-D4": 13.37, "B2GP-PLYP-D3(BJ)": 12.99, "CCSD(T)": 13.08}, {"member": "e⁻ + CHI2 → CHI⁺ + I + 2 e⁻", "ωB97M-V": 11.04, "PBE0-D3(BJ)": 11.22, "r²SCAN-D4": 11.14, "B2GP-PLYP-D3(BJ)": 11.01, "CCSD(T)": 10.94}, {"member": "e⁻ + CI3 → CI2⁺ + I + 2 e⁻", "ωB97M-V": 10.06, "PBE0-D3(BJ)": 10.1, "r²SCAN-D4": 9.92, "B2GP-PLYP-D3(BJ)": 10.0, "CCSD(T)": 9.96}], "agreement": {"margin": 0.05, "all methods": {"on_each_member's_sign": {"agree": 3, "disagree": 0}, "on_each_pair's_order": {"agree": 3, "disagree": 0}}, "PBE0-D3(BJ) against ωB97M-V": {"on_each_member's_sign": {"agree": 3, "disagree": 0}, "on_each_pair's_order": {"agree": 3, "disagree": 0}, "mean_difference": 0.183, "mean_absolute_difference_as_percent_of_the_mean_size": 1.6, "mean_absolute_difference_in_changes_between_members_as_percent_of_their_mean_size": 9.8}, "r²SCAN-D4 against ωB97M-V": {"on_each_member's_sign": {"agree": 3, "disagree": 0}, "on_each_pair's_order": {"agree": 3, "disagree": 0}, "mean_difference": 0.107, "mean_absolute_difference_as_percent_of_the_mean_size": 1.8, "mean_absolute_difference_in_changes_between_members_as_percent_of_their_mean_size": 16.9}, "B2GP-PLYP-D3(BJ) against ωB97M-V": {"on_each_member's_sign": {"agree": 3, "disagree": 0}, "on_each_pair's_order": {"agree": 3, "disagree": 0}, "mean_difference": -0.0367, "mean_absolute_difference_as_percent_of_the_mean_size": 0.3, "mean_absolute_difference_in_changes_between_members_as_percent_of_their_mean_size": 1.4}, "CCSD(T) against ωB97M-V": {"on_each_member's_sign": {"agree": 3, "disagree": 0}, "on_each_pair's_order": {"agree": 3, "disagree": 0}, "mean_difference": -0.0433, "mean_absolute_difference_as_percent_of_the_mean_size": 0.8, "mean_absolute_difference_in_changes_between_members_as_percent_of_their_mean_size": 5.8}}}, {"quantity": "the threshold at 0 K of dissociative attachment, with the electron on what remains, in eV", "methods_and_checks": ["A threshold is the least energy that an electron has to bring for the parts at rest, with no barrier or resonance calculated, and a negative one means that the step gives out energy. Single points in PySCF, in a triple-zeta basis with diffuse functions (quadruple zeta for CCSD(T)), on ωB97X-D3(BJ) structures, with a shared spin–orbit shift and, unless the value is vertical, zero-point energy. A member may never have been made. Each ion has the lowest form that any start reached. Other isomers weren't searched for, and may lie lower. Thresholds of attachment aren't checked against measurements."], "members": [{"member": "e⁻ + CH2I → CH2⁻ + I", "ωB97M-V": 2.08, "PBE0-D3(BJ)": 2.31, "r²SCAN-D4": 2.24, "B2GP-PLYP-D3(BJ)": 2.18, "CCSD(T)": 2.11}, {"member": "e⁻ + CHI2 → CHI⁻ + I", "ωB97M-V": 0.71, "PBE0-D3(BJ)": 0.91, "r²SCAN-D4": 0.81, "B2GP-PLYP-D3(BJ)": 0.84, "CCSD(T)": 0.72}, {"member": "e⁻ + CI3 → CI2⁻ + I", "ωB97M-V": -0.34, "PBE0-D3(BJ)": -0.22, "r²SCAN-D4": -0.4, "B2GP-PLYP-D3(BJ)": -0.21, "CCSD(T)": -0.38}], "agreement": {"margin": 0.05, "all methods": {"on_each_member's_sign": {"agree": 3, "disagree": 0}, "on_each_pair's_order": {"agree": 3, "disagree": 0}}, "PBE0-D3(BJ) against ωB97M-V": {"on_each_member's_sign": {"agree": 3, "disagree": 0}, "on_each_pair's_order": {"agree": 3, "disagree": 0}, "mean_difference": 0.183, "mean_absolute_difference_as_percent_of_the_mean_size": 17.6, "mean_absolute_difference_in_changes_between_members_as_percent_of_their_mean_size": 4.5}, "r²SCAN-D4 against ωB97M-V": {"on_each_member's_sign": {"agree": 3, "disagree": 0}, "on_each_pair's_order": {"agree": 3, "disagree": 0}, "mean_difference": 0.0667, "mean_absolute_difference_as_percent_of_the_mean_size": 10.2, "mean_absolute_difference_in_changes_between_members_as_percent_of_their_mean_size": 9.1}, "B2GP-PLYP-D3(BJ) against ωB97M-V": {"on_each_member's_sign": {"agree": 3, "disagree": 0}, "on_each_pair's_order": {"agree": 3, "disagree": 0}, "mean_difference": 0.12, "mean_absolute_difference_as_percent_of_the_mean_size": 11.5, "mean_absolute_difference_in_changes_between_members_as_percent_of_their_mean_size": 1.2}, "CCSD(T) against ωB97M-V": {"on_each_member's_sign": {"agree": 3, "disagree": 0}, "on_each_pair's_order": {"agree": 3, "disagree": 0}, "mean_difference": 0.0, "mean_absolute_difference_as_percent_of_the_mean_size": 2.6, "mean_absolute_difference_in_changes_between_members_as_percent_of_their_mean_size": 2.9}}}]}